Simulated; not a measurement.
{"formula": "Sc6RuPd5", "space_group": "Cmmm", "property": "relaxed structure and formation energy", "method": {"name": "r²SCAN", "program": "dft", "known_error": "On alloys and other crystals with few anions or none in our tests, it missed measured formation enthalpies by 0.05 eV per atom and volumes by 1.5% on average. Its competing phases and elements may have used any of our builds. Put on one zero, their energies agreed within 0.13 meV per atom in nine of ten, but about one magnetic run in fifty ended in another state."}, "notes": ["A learned potential took the relaxation's first steps, and DFT finished it. No distortion of lower symmetry was looked for, except any that an order of spins or orbitals brings, so the crystal may be unstable against one.", "The hull is built from a list of measured and predicted phases of these elements, in the same method. Most of those were relaxed by a learned potential and then loosely by DFT, which in a few left the potential's cell as it was.", "In our tests the cohesive energies of 22 transition metals missed by 0.4 eV per atom on average, and a compound carries its elements' errors in proportion.", "The states at the Fermi level are averaged over about 0.1 eV.", "A label such as Sc1 counts that element's sites, in the structure's order.", "The formation energy is relative to hcp Sc (ferromagnetic in r²SCAN, unlike the real metal; the moments lower that metal by about 40 meV per Sc atom), hcp Ru and fcc Pd (ferromagnetic in r²SCAN, unlike the real metal; the moments lower that metal by about 10 meV per Pd atom)."], "structure": {"cell": {"a": 4.639, "b": 13.903, "c": 6.533}, "sites": [["Sc", "4k", 0, 0, 0.2438], ["Sc", "8n", 0, 0.3363, 0.2471], ["Ru", "2b", 0.5, 0, 0], ["Pd", "2c", 0.5, 0, 0.5], ["Pd", "4i", 0, 0.1672, 0], ["Pd", "4j", 0, 0.1681, 0.5]], "relaxed_in": "r²SCAN", "before_relaxation": {"source": "a calculated one from the Alexandria database", "space_group": "Cmmm", "cell": {"a": 4.685, "b": 14.036, "c": 6.511}, "sites": [["Sc", "4k", 0, 0, 0.2436], ["Sc", "8n", 0, 0.3368, 0.2469], ["Ru", "2b", 0.5, 0, 0], ["Pd", "2c", 0.5, 0, 0.5], ["Pd", "4i", 0, 0.1678, 0], ["Pd", "4j", 0, 0.1683, 0.5]]}}, "values": {"formation_energy_eV_per_atom": -0.876, "energy_above_hull_meV_per_atom": 11, "cohesive_energy_eV_per_atom": 5.12, "band_gap_eV": 0.0, "states_at_fermi_level_per_eV_per_atom": 0.58, "unenhanced_sommerfeld_coefficient_mJ_per_K2_per_mol_of_atoms": 1.36, "density_g_per_cm3": 7.12, "volume_Å3_per_atom": 17.56, "magnetic_order": "none", "dimensions_of_bonding": 3, "is_polar": false, "nearest_neighbours_Å": {"Sc–Ru": 2.79, "Sc–Pd": 2.81}, "neighbours": {"Sc1": "2 Ru at 2.81 Å, 6 Pd (2 at 2.82, 2 at 2.86 and 2 at 2.87 Å) and 6 Sc (1 at 3.19, 4 at 3.25 and 1 at 3.35 Å)", "Sc2": "1 Ru at 2.79 Å, 7 Pd at 2.81 to 2.86 Å and 6 Sc at 3.23 to 3.34 Å", "Ru": "8 Sc (4 at 2.79 and 4 at 2.81 Å) and 6 Pd (2 at 3.27 and 4 at 3.28 Å)", "Pd1": "8 Sc (4 at 2.81 and 4 at 2.86 Å), 2 Ru at 3.27 Å and 4 Pd at 3.29 Å", "Pd2": "8 Sc (2 at 2.82, 4 at 2.83 and 2 at 2.85 Å), 4 Pd at 3.27 Å and 2 Ru at 3.28 Å", "Pd3": "8 Sc (4 at 2.85, 2 at 2.86 and 2 at 2.87 Å) and 6 Pd (2 at 3.25, 2 at 3.27 and 2 at 3.29 Å)"}, "lowest_mixture_of_other_formulas": [{"formula": "ScPd", "space_group": "Pm-3m", "share_of_atoms": 0.667, "formation_energy_eV_per_atom": -0.908, "structure_is_from": "the Materials Project"}, {"formula": "Sc2RuPd", "space_group": "P4/mmm", "share_of_atoms": 0.333, "formation_energy_eV_per_atom": -0.845, "structure_is_from": "OQMD"}], "energy_above_that_mixture_meV_per_atom": 11}, "notes_on_the_results": {"notes": ["Another structure of this formula, one built by analogy with a form of Sc₆OsPd₅, in space group Immm, lies 1 meV per atom below the crystal, which counts as a tie, and has nearly the same volume.", "No lower state came from starting with parallel spins."]}, "run_times": {"relaxation_and_ground_state": ["The learned potential PET-MAD, first guess at the structure, which DFT may not use (12 atoms): 11 s on 4 vCPUs (AMD EPYC).", "r²SCAN single point, 4 runs (12 atoms): from 10 s (144 k-points, light settings) to 25 s (144 k-points, spin-polarised, light settings) on 4 vCPUs (AMD EPYC), summing to 73 s.", "r²SCAN single point (12 atoms, 432 k-points): 12 s on 16 vCPUs (AMD EPYC).", "r²SCAN relaxation, 2 runs (12 atoms, 4 steps): 11 s (200 k-points) and 19 s (432 k-points) on 16 vCPUs (AMD EPYC).", "r²SCAN single point with band energies (12 atoms, 192 k-points, bands at 188 k-points): 13 s on 16 vCPUs (AMD EPYC).", "Together these used 20 vCPU-minutes."]}}